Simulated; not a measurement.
{"formula": "MnScGaS4", "space_group": "Pnma", "property": "phonon spectrum", "method": {"name": "harmonic phonons by finite displacements in r²SCAN", "program": "The DFT code for the forces and phonopy 4.13 for the interpolation, with our own scripts for the force constants and sums", "known_error": "In our tests of r²SCAN on magnetic insulators, mostly with a U, the highest optical frequency at Γ, without any longitudinal shift, was typically 1% from the measured one and at worst 35% (17 crystals), and the entropy, which lacks the spins' part, up to 22% too low (4)."}, "notes": ["The force constants are from frozen waves at 8 distinct wavevectors, on a superlattice that is at least 12 Å across.", "The LO–TO splitting is from Born charges and ε∞ found by perturbation theory with PBEsol+U, on the crystal as relaxed in PBEsol+U, with a U of 3.9 eV on Mn, so the longitudinal modes and the highest frequency are less sure than the rest.", "The optical frequencies at Γ are without the shift of the longitudinal modes.", "The sums over the modes are given whether or not the crystal survives to each temperature, and leave out anharmonicity, thermal expansion and the spins' part.", "An instability between the calculated wavevectors could be missed, as could a weak one to a uniform strain.", "The Debye temperature is that of a Debye spectrum with the same mean frequency, and can lie far from the usual one, which rests on the sound waves.", "The dispersion's lines are in the reciprocal axes of the conventional cell, and run from Γ up to the wave that doubles the primitive cell. A point with * is interpolated, which is least sure for the lowest branches, and can make a real mode imaginary. At ζ = 0 the longitudinal modes have their shift for that direction.", "Wavevectors q are in the reciprocal axes of the conventional cell.", "The remaining notes are on the crystal's structure and ground state.", "r²SCAN can choose the wrong magnetic order, or give one to a crystal that really has none."], "caution": "The crystal's structure or ground state is in some doubt; see the notes after the results.", "structure": {"cell": {"a": 12.832, "b": 7.389, "c": 6.089}, "sites": [["Mn", "4a", 0, 0, 0], ["Sc", "4c", 0.2336, 0.25, 0.5034], ["Ga", "4c", 0.4115, 0.25, 0.9247], ["S", "4c", 0.0706, 0.25, 0.7434], ["S", "4c", 0.4098, 0.25, 0.2905], ["S", "8d", 0.1687, 0.5113, 0.2519]], "relaxed_in": "r²SCAN", "starting_structure": "a calculated one from the Materials Project"}, "values": {"has_imaginary_modes": false, "highest_frequency_cm-1": 416, "optical_frequencies_at_gamma_cm-1": [60, 70, 71, 76, 76, 83, 92, 95, 95, 95, 96, 98, 99, 105, 106, 113, 115, 118, 122, 127, 130, 143, 144, 149, 152, 164, 167, 167, 169, 170, 173, 176, 176, 179, 187, 190, 206, 208, 208, 209, 212, 218, 227, 237, 242, 243, 245, 246, 246, 246, 248, 250, 251, 251, 255, 256, 258, 264, 264, 271, 279, 279, 287, 296, 311, 316, 316, 324, 325, 326, 328, 350, 351, 352, 353, 370, 371, 395, 396, 397, 404], "highest_longitudinal_frequency_at_gamma_cm-1": 416, "frequencies_at_zone_boundary_cm-1": {"q = (1/2, 0, 0)": [38, 38, 40, 40, 69, 69, 73, 73, 88, 88, 95, 95, 95, 95, 100, 100, 107, 107, 109, 109, 122, 122, 133, 133, 134, 134, 151, 151, 152, 152, 169, 169, 177, 177, 184, 184, 196, 196, 197, 197, 208, 208, 208, 208, 225, 225, 230, 230, 242, 242, 251, 251, 251, 251, 255, 255, 257, 257, 260, 260, 271, 271, 273, 273, 287, 287, 313, 313, 316, 316, 325, 325, 326, 326, 350, 350, 359, 359, 381, 381, 397, 397, 401, 401], "q = (0, 1/2, 0)": [62, 62, 63, 63, 76, 76, 79, 79, 80, 80, 90, 90, 98, 98, 105, 105, 112, 112, 116, 116, 137, 137, 145, 145, 148, 148, 150, 150, 173, 173, 175, 175, 178, 178, 182, 182, 188, 188, 200, 200, 203, 203, 205, 205, 206, 206, 214, 214, 236, 236, 242, 242, 246, 246, 250, 250, 255, 255, 258, 258, 279, 279, 283, 283, 286, 286, 289, 289, 324, 324, 325, 325, 347, 347, 349, 349, 368, 368, 372, 372, 396, 396, 401, 401], "q = (1/2, 0, 1/2)": [63, 63, 69, 69, 74, 74, 82, 82, 84, 84, 85, 85, 89, 89, 98, 98, 110, 110, 117, 117, 129, 129, 145, 145, 158, 158, 164, 164, 165, 165, 167, 167, 175, 175, 176, 176, 184, 184, 192, 192, 196, 196, 198, 198, 217, 217, 224, 224, 229, 229, 231, 231, 242, 242, 245, 245, 266, 266, 270, 270, 273, 273, 276, 276, 297, 297, 305, 305, 319, 319, 322, 322, 335, 335, 349, 349, 359, 359, 365, 365, 399, 399, 408, 408], "q = (0, 0, 1/2)": [63, 63, 69, 69, 74, 74, 77, 77, 82, 82, 84, 84, 94, 94, 98, 98, 114, 114, 115, 115, 132, 132, 144, 144, 152, 152, 160, 160, 167, 167, 171, 171, 178, 178, 179, 179, 181, 181, 193, 193, 194, 194, 202, 202, 216, 216, 218, 218, 227, 227, 233, 233, 245, 245, 254, 254, 262, 262, 264, 264, 272, 272, 279, 279, 295, 295, 305, 305, 319, 319, 322, 322, 335, 335, 350, 350, 358, 358, 365, 365, 396, 396, 411, 411], "q = (1/2, 1/2, 0)": [65, 65, 65, 65, 71, 71, 71, 71, 88, 88, 88, 88, 100, 100, 100, 100, 115, 115, 115, 115, 143, 143, 143, 143, 149, 149, 149, 149, 174, 174, 174, 174, 182, 182, 182, 182, 192, 192, 192, 192, 202, 202, 202, 202, 211, 211, 211, 211, 242, 242, 242, 242, 248, 248, 248, 248, 259, 259, 259, 259, 275, 275, 275, 275, 290, 290, 290, 290, 324, 324, 324, 324, 347, 347, 347, 347, 369, 369, 369, 369, 400, 400, 400, 400], "q = (1/2, 1/2, 1/2)": [72, 72, 72, 72, 85, 85, 85, 85, 94, 94, 94, 94, 98, 98, 98, 98, 111, 111, 111, 111, 117, 117, 117, 117, 148, 148, 148, 148, 166, 166, 166, 166, 180, 180, 180, 180, 192, 192, 192, 192, 206, 206, 206, 206, 222, 222, 222, 222, 234, 234, 234, 234, 249, 249, 249, 249, 263, 263, 263, 263, 275, 275, 275, 275, 292, 292, 292, 292, 329, 329, 329, 329, 343, 343, 343, 343, 359, 359, 359, 359, 399, 399, 399, 399], "q = (0, 1/2, 1/2)": [75, 75, 79, 79, 80, 80, 88, 88, 88, 88, 92, 92, 98, 98, 99, 99, 112, 112, 116, 116, 117, 117, 118, 118, 139, 139, 150, 150, 164, 164, 166, 166, 175, 175, 183, 183, 189, 189, 197, 197, 206, 206, 210, 210, 217, 217, 230, 230, 231, 231, 233, 233, 247, 247, 253, 253, 265, 265, 266, 266, 274, 274, 274, 274, 280, 280, 299, 299, 327, 327, 330, 330, 342, 342, 344, 344, 358, 358, 360, 360, 396, 396, 402, 402]}, "dispersion_cm-1": {"(ζ, 0, 0)": {"ζ = 0": [0, 0, 0, 60, 70, 71, 75, 76, 83, 91, 95, 95, 95, 98, 99, 99, 105, 106, 113, 115, 118, 122, 127, 130, 143, 144, 149, 152, 164, 167, 167, 169, 170, 173, 176, 176, 179, 187, 203, 206, 208, 208, 209, 212, 218, 227, 237, 242, 243, 246, 246, 246, 248, 250, 251, 251, 255, 256, 258, 264, 264, 271, 277, 279, 286, 287, 311, 314, 316, 316, 324, 325, 326, 328, 351, 352, 352, 370, 371, 385, 396, 397, 397, 404], "ζ = 1/4*": [19, 20, 36, 52, 58, 71, 75, 81, 92, 92, 93, 93, 96, 96, 97, 99, 103, 106, 112, 113, 122, 125, 125, 126, 140, 147, 149, 150, 152, 160, 167, 171, 176, 177, 180, 180, 185, 188, 203, 203, 206, 208, 208, 216, 217, 225, 234, 237, 242, 242, 250, 251, 251, 251, 253, 253, 255, 256, 258, 263, 265, 272, 276, 277, 287, 287, 312, 314, 316, 316, 325, 325, 326, 328, 350, 351, 355, 364, 377, 384, 396, 397, 399, 403], "ζ = 1/2": [38, 38, 40, 40, 69, 69, 73, 73, 88, 88, 95, 95, 95, 95, 100, 100, 107, 107, 109, 109, 122, 122, 133, 133, 134, 134, 151, 151, 152, 152, 169, 169, 177, 177, 184, 184, 196, 196, 197, 197, 208, 208, 208, 208, 225, 225, 230, 230, 242, 242, 251, 251, 251, 251, 255, 255, 257, 257, 260, 260, 271, 271, 273, 273, 287, 287, 313, 313, 316, 316, 325, 325, 326, 326, 350, 350, 359, 359, 381, 381, 397, 397, 401, 401]}, "(0, ζ, 0)": {"ζ = 0": [0, 0, 0, 60, 70, 71, 75, 76, 83, 91, 95, 95, 95, 96, 98, 99, 106, 109, 113, 115, 118, 122, 127, 130, 144, 145, 149, 152, 164, 167, 167, 169, 170, 173, 176, 176, 179, 187, 190, 206, 207, 208, 212, 218, 227, 227, 237, 242, 243, 245, 246, 246, 246, 248, 250, 251, 252, 256, 258, 264, 264, 271, 279, 279, 282, 287, 296, 311, 316, 324, 325, 326, 328, 350, 351, 352, 353, 370, 371, 377, 395, 396, 397, 404], "ζ = 1/4*": [33, 34, 61, 66, 70, 74, 79, 79, 85, 87, 89, 90, 93, 99, 100, 103, 105, 110, 118, 122, 123, 124, 131, 132, 146, 153, 157, 160, 160, 162, 166, 169, 173, 174, 180, 183, 188, 188, 190, 201, 201, 207, 209, 214, 219, 224, 228, 229, 236, 239, 244, 245, 246, 247, 250, 252, 253, 258, 258, 259, 274, 277, 279, 280, 283, 287, 291, 301, 320, 323, 325, 326, 339, 350, 350, 350, 361, 367, 370, 377, 395, 396, 397, 404], "ζ = 1/2": [62, 62, 63, 63, 76, 76, 79, 79, 80, 80, 90, 90, 98, 98, 105, 105, 112, 112, 116, 116, 137, 137, 145, 145, 148, 148, 150, 150, 173, 173, 175, 175, 178, 178, 182, 182, 188, 188, 200, 200, 203, 203, 205, 205, 206, 206, 214, 214, 236, 236, 242, 242, 246, 246, 250, 250, 255, 255, 258, 258, 279, 279, 283, 283, 286, 286, 289, 289, 324, 324, 325, 325, 347, 347, 349, 349, 368, 368, 372, 372, 396, 396, 401, 401]}, "(0, 0, ζ)": {"ζ = 0": [0, 0, 0, 60, 70, 71, 75, 76, 83, 91, 95, 95, 95, 96, 98, 99, 105, 106, 113, 115, 118, 122, 127, 131, 143, 144, 149, 152, 164, 167, 167, 169, 173, 176, 176, 179, 187, 187, 190, 206, 207, 208, 209, 212, 218, 227, 237, 242, 243, 245, 246, 246, 246, 248, 250, 251, 251, 255, 256, 258, 264, 271, 279, 279, 287, 296, 311, 312, 316, 316, 324, 325, 326, 328, 350, 351, 353, 363, 370, 378, 395, 397, 404, 416], "ζ = 1/4*": [41, 41, 61, 72, 72, 74, 76, 78, 86, 87, 88, 90, 91, 96, 98, 101, 102, 104, 107, 120, 124, 133, 136, 138, 146, 147, 153, 155, 160, 160, 168, 170, 173, 177, 178, 181, 183, 188, 193, 198, 200, 209, 210, 212, 213, 220, 221, 231, 236, 238, 239, 241, 243, 250, 252, 257, 257, 262, 263, 264, 265, 267, 275, 281, 282, 299, 308, 312, 317, 318, 323, 325, 330, 331, 349, 354, 357, 360, 362, 372, 395, 397, 407, 415], "ζ = 1/2": [63, 63, 69, 69, 74, 74, 77, 77, 82, 82, 84, 84, 94, 94, 98, 98, 114, 114, 115, 115, 132, 132, 144, 144, 152, 152, 160, 160, 167, 167, 171, 171, 178, 178, 179, 179, 181, 181, 193, 193, 194, 194, 202, 202, 216, 216, 218, 218, 227, 227, 233, 233, 245, 245, 254, 254, 262, 262, 264, 264, 272, 272, 279, 279, 295, 295, 305, 305, 319, 319, 322, 322, 335, 335, 350, 350, 358, 358, 365, 365, 396, 396, 411, 411]}}, "density_of_states": {"bin_width_cm-1": 25, "percent_of_modes": [0, 1, 6, 11, 8, 6, 8, 10, 8, 9, 9, 6, 4, 6, 6, 3, 2]}, "mean_frequency_cm-1": 211, "mean_frequency_by_element_cm-1": {"Mn": 132, "Sc": 196, "Ga": 181, "S": 242}, "debye_temperature_of_the_mean_frequency_K": 405, "widest_gap_cm-1": 10, "branch_groups": [{"branches": 80, "range_cm-1": [0, 385], "kinetic_energy_percent": {"S": 56, "Mn": 15, "Sc": 15, "Ga": 14}}, {"branches": 4, "range_cm-1": [395, 416], "kinetic_energy_percent": {"S": 78, "Ga": 20}}], "zero_point_energy_meV_per_atom": 39.2, "vibrational_free_energy_meV_per_atom": {"50 K": 39, "100 K": 36, "200 K": 21, "298 K": -4, "600 K": -123, "1000 K": -340}, "vibrational_entropy_J_per_K_mol_atoms": {"50 K": 2.4, "100 K": 8.6, "200 K": 20.3, "298 K": 28.9, "600 K": 45.4, "1000 K": 58.0}, "isochoric_heat_capacity_J_per_K_mol_atoms": {"50 K": 5.3, "100 K": 13.0, "200 K": 20.2, "298 K": 22.6, "600 K": 24.3, "1000 K": 24.7}, "isochoric_specific_heat_at_298_K_J_per_g_K": 0.531, "mean_on_site_force_constant_N_per_m": {"Mn": 70, "Sc": 117, "Ga": 186, "S": 126}, "rms_displacement_along_one_axis_at_298_K_Å": {"Mn": 0.117, "Sc": 0.092, "Ga": 0.095, "S": 0.094}, "rms_displacement_along_one_axis_at_0_K_Å": {"Mn": 0.053, "Sc": 0.048, "Ga": 0.044, "S": 0.052}, "rms_displacement_by_axis_at_298_K_Å": {"Mn": {"a": 0.128, "b": 0.11, "c": 0.112}, "Sc": {"a": 0.09, "b": 0.094, "c": 0.092}, "Ga": {"a": 0.099, "b": 0.103, "c": 0.08}, "S": {"a": 0.095, "b": 0.096, "c": 0.09}}}, "ground_state": {"method": "r²SCAN", "program": "dft", "energy_above_hull_meV_per_atom": 21, "magnetic_order": "antiferromagnetic"}, "notes_on_the_results": {"notes": ["The zone's boundary is listed only where a wave doubles the cell. The softest mode there has 41% of its kinetic energy on S, 24% on Ga, 21% on Mn and 15% on Sc, and moves the atoms mostly along b.", "The forces are those of its calculated antiferromagnetic order at 0 K.", "The remaining notes are on the crystal's structure and ground state.", "Without a U, the gap in r²SCAN of a compound with moments on an open d shell can be several times too narrow."]}, "run_times": {"this_property": ["r²SCAN single point, 115 runs (spin-polarised): from 38 s (28 atoms, 64 k-points) to 3.7 min (56 atoms, 32 k-points) on 16 vCPUs, summing to 3.7 h.", "PBEsol+U single point (28 atoms, 18 k-points, spin-polarised): 28 s on 4 vCPUs (AMD EPYC).", "PBEsol+U single point (28 atoms, 90 k-points, spin-polarised): 34 s on 16 vCPUs (AMD EPYC).", "PBEsol+U relaxation (28 atoms, 18 k-points, spin-polarised, 5 steps): 13 s on 16 vCPUs (AMD EPYC).", "PBEsol+U single point with band energies, 2 runs (28 atoms, 90 k-points, spin-polarised): 27 s (bands at 5 k-points) and 61 s (bands at 71 k-points) on 16 vCPUs (AMD EPYC).", "PBEsol+U DFPT permittivity and Born charges with their ground state (28 atoms, 48 k-points, further k-points of its own for the field's response, spin-polarised): 3.5 min on 16 vCPUs (AMD EPYC).", "phonopy, phonon spectrum and thermal properties from given force constants (28 atoms): 4 s on 4 vCPUs (AMD EPYC).", "phonopy, phonon density of states from given force constants (28 atoms): 2 s on 4 vCPUs (AMD EPYC).", "phonopy, phonon dispersion from given force constants (28 atoms): 2 s on 4 vCPUs (AMD EPYC).", "Together these used 61 vCPU-hours."]}}